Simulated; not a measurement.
{"material": "amorphous Y₀.₆Al₀.₄O₁.₅ on Si", "family": "amorphous insulators on silicon, germanium and other cubic channels", "design": {"channel": "Si", "host": "Y", "guest": "Al", "share": 0.4, "nitrogen": 0}, "what": "one periodic stack of amorphous Y₀.₆Al₀.₄O₁.₅ and Si(001), with two interfaces", "formula": "Al19Y29O88Si88", "method": "A stack is periodic, with two abrupt interfaces on Si(001), and has no native oxide, interlayer, hydrogen or fixed charge. The insulator has just enough extra anions to take the electrons of the faces' cut bonds. The insulator was melted and quenched between the faces by the learned potential PET-MAD, with every mass set to 25 u, under restraints that keep the channel whole, its back bonds free of anions, the anions apart and the film unpolarised. Then r²SCAN relaxed it for up to about eight steps at one k-point, with the channel's inner planes held, and lined up the two sides by the potentials at their atoms. The insulator's edges are medians over 6 cells of the glass alone, which PET-MAD quenched and r²SCAN relaxed. They are from PBE0 with 1/ε∞ of exact exchange, in one snapshot of PET-MAD's zero-point and 300 K vibrations. The channel's edges are HSE06's at r²SCAN's lattice, with the valence edge raised as spin–orbit coupling raises r²SCAN's. The code is our DFT code, but for the channel's lattice and spin–orbit shift and the glass's ε∞, which are VASP's.", "check_against_measurements": {"summary": "This method failed its check, against internal photoemission from one group on 12 channels and photoemission from seven groups on silicon. Between channels, a change in the insulator's conduction edge over the channel's valence edge was 0.68 eV off (root mean square), where 0.5 was allowed and predicting no change gives 0.70. A change of insulator was 0.69 eV off for electrons, against 0.64, and 0.87 for holes, against 0.92. Without silica, both were about twice as far off as predicting no change. Against internal photoemission, the conduction edges of insulators other than silica lay 0.5 eV too low on silicon, on average, and 0.5 eV too high on germanium. Barriers for holes were 0.7 eV too high on average, and Al₂O₃'s and HfO₂'s on silicon 0.9 to 2.3 eV too high. Nine of the alloy channels weren't compared, SiGe among them. The channel's gap, which the barrier for electrons subtracts, is unchecked, as are the density, the permittivity and the bonds.", "properties": {}}, "caveats": ["The potential feels no long-range field, and it sets where the ions near the interface end up, and so the interface's dipole. Melting eight pairs again in r²SCAN moved their mean barriers by up to 0.7 eV, and the standard errors leave that out.", "A stack has a gap if r²SCAN gives it over 0.3 eV at its one k-point. The others are averaged in, and the mean is unsound if they are the majority.", "By our own rule, a cell is partly crystallised if its cations' strongest Bragg peak is over half a perfect crystal's. Glassy ones have 0.15 to 0.4 of it, and some lie between.", "The hybrid's gaps of these glasses can miss those of real films by about 2 eV either way. Silica's is 9.9 eV against a measured 8.9 (Afanas'ev and Stesmans, 2000)."], "against_photoemission": "This very pair wasn't compared. In the check's Y₂O₃ on Si, the insulator's conduction edge over the channel's valence edge is 0.13 eV below the median of 2 series of measurements (whose values span 0.4 eV), and the barrier for holes is 0.14 eV below the median of 2 series of measurements (whose values span 0.8 eV). This design may miss by another amount.", "this_stack": {"electron_barrier_ev": 1.393, "hole_barrier_ev": 3.697, "r2scan_gap_at_one_k_point_ev": 1.221}, "mean_of_all_stacks": {"electron_barrier_ev": 1.752, "hole_barrier_ev": 3.337, "percent_with_a_gap": 100.0}, "partly_crystallised": false, "strongest_bragg_peak_of_the_cations": 0.239, "mean_atom_of_the_channel_faces": {"bonds_to_insulator_anions": 2.062, "bonds_to_insulator_cations": 0.0, "bonds_along_the_face": 0.0, "share_with_under_four_bonds": 0.0}, "largest_force_left_ev_angstrom": 0.077, "quench_ps": 14.1, "structure_from_learned_potential": {"lattice_angstrom": [[10.88, 0.0, 0.0], [0.0, 10.88, 0.0], [0.0, 0.0, 31.244]], "sites_fractional": [["Si", 0.0091, 0.0281, 0.4341], ["Si", 0.2282, 0.2216, 0.4411], ["Si", 0.0251, 0.5335, 0.4384], ["Si", 0.241, 0.7346, 0.4445], ["Si", 0.5351, 0.0251, 0.4331], ["Si", 0.7338, 0.243, 0.4327], ["Si", 0.5163, 0.5271, 0.4361], ["Si", 0.7349, 0.7257, 0.4323], ["Si", 0.13, 0.3776, 0.3978], ["Si", 0.375, 0.1253, 0.395], ["Si", 0.1279, 0.8761, 0.3977], ["Si", 0.3738, 0.6332, 0.3938], ["Si", 0.6169, 0.3792, 0.3921], ["Si", 0.8781, 0.1382, 0.3892], ["Si", 0.6326, 0.8771, 0.3902], ["Si", 0.8829, 0.6254, 0.3908], ["Si", 0.0074, 0.2605, 0.3486], ["Si", 0.2514, 0.9976, 0.3506], ["Si", 0.0045, 0.7563, 0.3493], ["Si", 0.2526, 0.5006, 0.3507], ["Si", 0.4961, 0.2505, 0.3489], ["Si", 0.7563, 0.0038, 0.3474], ["Si", 0.4996, 0.7532, 0.3486], ["Si", 0.7515, 0.4987, 0.3488], ["Si", 0.125, 0.125, 0.3047], ["Si", 0.375, 0.375, 0.3047], ["Si", 0.125, 0.625, 0.3047], ["Si", 0.375, 0.875, 0.3047], ["Si", 0.625, 0.125, 0.3047], ["Si", 0.875, 0.375, 0.3047], ["Si", 0.625, 0.625, 0.3047], ["Si", 0.875, 0.875, 0.3047], ["Si", 0.0, 0.0, 0.2612], ["Si", 0.25, 0.25, 0.2612], ["Si", 0.0, 0.5, 0.2612], ["Si", 0.25, 0.75, 0.2612], ["Si", 0.5, 0.0, 0.2612], ["Si", 0.75, 0.25, 0.2612], ["Si", 0.5, 0.5, 0.2612], ["Si", 0.75, 0.75, 0.2612], ["Si", 0.125, 0.375, 0.2176], ["Si", 0.375, 0.125, 0.2176], ["Si", 0.125, 0.875, 0.2176], ["Si", 0.375, 0.625, 0.2176], ["Si", 0.625, 0.375, 0.2176], ["Si", 0.875, 0.125, 0.2176], ["Si", 0.625, 0.875, 0.2176], ["Si", 0.875, 0.625, 0.2176], ["Si", 0.0, 0.25, 0.1741], ["Si", 0.25, 0.0, 0.1741], ["Si", 0.0, 0.75, 0.1741], ["Si", 0.25, 0.5, 0.1741], ["Si", 0.5, 0.25, 0.1741], ["Si", 0.75, 0.0, 0.1741], ["Si", 0.5, 0.75, 0.1741], ["Si", 0.75, 0.5, 0.1741], ["Si", 0.125, 0.125, 0.1306], ["Si", 0.375, 0.375, 0.1306], ["Si", 0.125, 0.625, 0.1306], ["Si", 0.375, 0.875, 0.1306], ["Si", 0.625, 0.125, 0.1306], ["Si", 0.875, 0.375, 0.1306], ["Si", 0.625, 0.625, 0.1306], ["Si", 0.875, 0.875, 0.1306], ["Si", 0.0037, 0.9963, 0.0878], ["Si", 0.2485, 0.2507, 0.0861], ["Si", 0.9987, 0.5019, 0.0854], ["Si", 0.2536, 0.7497, 0.0865], ["Si", 0.5026, 0.9941, 0.0867], ["Si", 0.7493, 0.2534, 0.0873], ["Si", 0.4984, 0.5035, 0.0862], ["Si", 0.7504, 0.7542, 0.0844], ["Si", 0.1287, 0.3802, 0.0414], ["Si", 0.3726, 0.1161, 0.0452], ["Si", 0.1345, 0.8804, 0.0431], ["Si", 0.3848, 0.6362, 0.0407], ["Si", 0.6305, 0.3861, 0.0433], ["Si", 0.8741, 0.1184, 0.0473], ["Si", 0.6236, 0.8756, 0.038], ["Si", 0.8764, 0.6295, 0.0401], ["Si", 0.987, 0.2493, 0.0056], ["Si", 0.2826, 0.9721, 0.9952], ["Si", 0.0291, 0.7392, 0.001], ["Si", 0.2421, 0.5322, 0.9987], ["Si", 0.5174, 0.233, 0.0099], ["Si", 0.7286, 0.0318, 0.9994], ["Si", 0.5057, 0.7519, 0.9889], ["Si", 0.7207, 0.5376, 0.9964], ["O", 0.933, 0.1871, 0.8144], ["O", 0.8936, 0.3601, 0.5552], ["O", 0.3775, 0.6112, 0.7775], ["O", 0.1785, 0.1882, 0.6843], ["Y", 0.0735, 0.8364, 0.8283], ["O", 0.6543, 0.7767, 0.633], ["Y", 0.0178, 0.0472, 0.5385], ["O", 0.8774, 0.3217, 0.9819], ["O", 0.2446, 0.7818, 0.8764], ["O", 0.0044, 0.7978, 0.9536], ["Al", 0.0542, 0.1382, 0.7765], ["O", 0.2591, 0.8101, 0.7942], ["O", 0.7131, 0.3878, 0.814], ["O", 0.2898, 0.2586, 0.4859], ["Al", 0.3247, 0.6915, 0.8292], ["Y", 0.4984, 0.2177, 0.6051], ["Y", 0.1556, 0.5543, 0.7664], ["O", 0.9868, 0.4412, 0.8091], ["Y", 0.3859, 0.9134, 0.902], ["O", 0.1084, 0.8938, 0.5665], ["O", 0.2302, 0.0035, 0.9458], ["O", 0.0644, 0.1756, 0.9681], ["Al", 0.7819, 0.1989, 0.6434], ["O", 0.4921, 0.9126, 0.753], ["O", 0.985, 0.6848, 0.8638], ["Al", 0.8357, 0.4231, 0.5081], ["O", 0.3899, 0.8445, 0.6044], ["Al", 0.7041, 0.4127, 0.8713], ["O", 0.8576, 0.9154, 0.803], ["O", 0.7338, 0.5399, 0.531], ["O", 0.9528, 0.4996, 0.4815], ["O", 0.8876, 0.7418, 0.6814], ["Al", 0.8766, 0.0414, 0.8378], ["O", 0.7273, 0.0484, 0.6481], ["O", 0.0138, 0.9714, 0.6655], ["O", 0.5657, 0.4123, 0.7356], ["O", 0.7821, 0.7727, 0.4799], ["Y", 0.0334, 0.5992, 0.6707], ["O", 0.4748, 0.686, 0.6791], ["O", 0.5345, 0.0694, 0.9123], ["O", 0.8324, 0.0077, 0.56], ["Al", 0.8942, 0.4169, 0.9381], ["Y", 0.2631, 0.3376, 0.8347], ["O", 0.7302, 0.8923, 0.7268], ["O", 0.6276, 0.1417, 0.9917], ["Y", 0.8711, 0.6049, 0.8165], ["O", 0.3667, 0.3292, 0.5685], ["O", 0.1459, 0.1905, 0.5587], ["O", 0.0889, 0.982, 0.7768], ["O", 0.8549, 0.3665, 0.8851], ["Al", 0.4856, 0.2279, 0.9183], ["O", 0.2326, 0.5511, 0.8409], ["Al", 0.2976, 0.2065, 0.5389], ["O", 0.4794, 0.3641, 0.6569], ["O", 0.6931, 0.6708, 0.7754], ["O", 0.6729, 0.5737, 0.8664], ["O", 0.5189, 0.9652, 0.48], ["Y", 0.819, 0.8849, 0.6186], ["Y", 0.1979, 0.3079, 0.9369], ["O", 0.1053, 0.2873, 0.8744], ["O", 0.6675, 0.1288, 0.7735], ["O", 0.1392, 0.7113, 0.6255], ["O", 0.9645, 0.5338, 0.6104], ["Y", 0.6527, 0.8697, 0.7946], ["Y", 0.0157, 0.9929, 0.9392], ["Al", 0.7357, 0.7032, 0.5306], ["Al", 0.1661, 0.3516, 0.6961], ["Al", 0.0211, 0.1285, 0.6776], ["O", 0.7778, 0.3059, 0.4765], ["O", 0.4472, 0.0956, 0.6555], ["O", 0.6166, 0.8139, 0.54], ["Al", 0.3241, 0.1041, 0.6904], ["O", 0.4566, 0.4898, 0.4807], ["O", 0.5944, 0.3091, 0.8885], ["O", 0.3019, 0.7733, 0.4901], ["O", 0.9283, 0.9931, 0.4768], ["O", 0.1402, 0.642, 0.9868], ["Al", 0.4282, 0.3236, 0.7458], ["O", 0.211, 0.6444, 0.7065], ["O", 0.6886, 0.2949, 0.6117], ["O", 0.0479, 0.4372, 0.72], ["O", 0.1808, 0.4257, 0.6465], ["O", 0.766, 0.5089, 0.9476], ["O", 0.4455, 0.3333, 0.8027], ["Al", 0.4994, 0.7373, 0.6229], ["Y", 0.2003, 0.8903, 0.6299], ["Y", 0.0759, 0.3704, 0.5859], ["O", 0.2952, 0.3982, 0.7267], ["O", 0.738, 0.0836, 0.8614], ["O", 0.7149, 0.2521, 0.6946], ["Y", 0.0547, 0.6832, 0.5636], ["O", 0.7168, 0.5101, 0.668], ["Y", 0.311, 0.0133, 0.7808], ["O", 0.1178, 0.1201, 0.455], ["O", 0.1966, 0.2008, 0.7881], ["O", 0.6134, 0.638, 0.9911], ["O", 0.4803, 0.7091, 0.8455], ["Y", 0.5622, 0.1753, 0.8315], ["O", 0.3976, 0.0867, 0.5537], ["O", 0.4253, 0.0229, 0.8365], ["O", 0.6295, 0.6249, 0.445], ["O", 0.4108, 0.1629, 0.7351], ["O", 0.4486, 0.5974, 0.5979], ["O", 0.2764, 0.9525, 0.7017], ["O", 0.5089, 0.752, 0.9334], ["Y", 0.3641, 0.5106, 0.5403], ["Y", 0.5554, 0.5336, 0.7978], ["Y", 0.1291, 0.6263, 0.9082], ["O", 0.3898, 0.8747, 0.9802], ["Y", 0.7287, 0.9645, 0.5029], ["O", 0.6525, 0.1191, 0.4483], ["Al", 0.6802, 0.9948, 0.9039], ["O", 0.045, 0.4589, 0.9323], ["O", 0.8558, 0.7365, 0.5671], ["O", 0.4372, 0.2759, 0.9682], ["Y", 0.6938, 0.6964, 0.6969], ["Y", 0.9344, 0.8821, 0.7322], ["O", 0.17, 0.521, 0.5511], ["O", 0.3484, 0.2551, 0.8898], ["O", 0.6628, 0.8522, 0.8764], ["O", 0.9596, 0.1541, 0.7304], ["Al", 0.9715, 0.3248, 0.8477], ["Al", 0.5927, 0.7076, 0.8866], ["Y", 0.3571, 0.7682, 0.7291], ["Y", 0.7944, 0.2752, 0.7602], ["Y", 0.4201, 0.8891, 0.5349], ["Al", 0.6224, 0.3862, 0.6821], ["O", 0.0028, 0.7049, 0.7731], ["O", 0.1298, 0.634, 0.4545], ["O", 0.9952, 0.9913, 0.872], ["O", 0.7815, 0.999, 0.95], ["Y", 0.3557, 0.5222, 0.6578], ["O", 0.9422, 0.2223, 0.6412], ["Y", 0.7785, 0.4794, 0.5983], ["Y", 0.6046, 0.049, 0.7077], ["O", 0.2801, 0.4925, 0.9501]]}, "structure_after_r2scan": {"lattice_angstrom": [[10.88, 0.0, 0.0], [0.0, 10.88, 0.0], [0.0, 0.0, 31.244]], "sites_fractional": [["Si", 0.0055, 0.0272, 0.4337], ["Si", 0.2247, 0.2213, 0.4412], ["Si", 0.0211, 0.5334, 0.4388], ["Si", 0.2353, 0.736, 0.4426], ["Si", 0.532, 0.0248, 0.4332], ["Si", 0.7323, 0.2404, 0.4313], ["Si", 0.5123, 0.5253, 0.4354], ["Si", 0.7316, 0.7228, 0.4323], ["Si", 0.1271, 0.3776, 0.3984], ["Si", 0.3721, 0.1256, 0.3953], ["Si", 0.1237, 0.8763, 0.397], ["Si", 0.3708, 0.6334, 0.3936], ["Si", 0.6146, 0.3778, 0.3919], ["Si", 0.8764, 0.1366, 0.3885], ["Si", 0.6302, 0.8768, 0.3906], ["Si", 0.8802, 0.6245, 0.3908], ["Si", 0.0069, 0.2595, 0.3484], ["Si", 0.2498, 0.9972, 0.3503], ["Si", 0.0026, 0.7546, 0.3489], ["Si", 0.2509, 0.4999, 0.3505], ["Si", 0.495, 0.2492, 0.3486], ["Si", 0.7544, 0.0021, 0.3472], ["Si", 0.4987, 0.7518, 0.3485], ["Si", 0.7498, 0.4974, 0.3487], ["Si", 0.125, 0.125, 0.3047], ["Si", 0.375, 0.375, 0.3047], ["Si", 0.125, 0.625, 0.3047], ["Si", 0.375, 0.875, 0.3047], ["Si", 0.625, 0.125, 0.3047], ["Si", 0.875, 0.375, 0.3047], ["Si", 0.625, 0.625, 0.3047], ["Si", 0.875, 0.875, 0.3047], ["Si", 0.0, 0.0, 0.2612], ["Si", 0.25, 0.25, 0.2612], ["Si", 0.0, 0.5, 0.2612], ["Si", 0.25, 0.75, 0.2612], ["Si", 0.5, 0.0, 0.2612], ["Si", 0.75, 0.25, 0.2612], ["Si", 0.5, 0.5, 0.2612], ["Si", 0.75, 0.75, 0.2612], ["Si", 0.125, 0.375, 0.2176], ["Si", 0.375, 0.125, 0.2176], ["Si", 0.125, 0.875, 0.2176], ["Si", 0.375, 0.625, 0.2176], ["Si", 0.625, 0.375, 0.2176], ["Si", 0.875, 0.125, 0.2176], ["Si", 0.625, 0.875, 0.2176], ["Si", 0.875, 0.625, 0.2176], ["Si", 0.0, 0.25, 0.1741], ["Si", 0.25, 0.0, 0.1741], ["Si", 0.0, 0.75, 0.1741], ["Si", 0.25, 0.5, 0.1741], ["Si", 0.5, 0.25, 0.1741], ["Si", 0.75, 0.0, 0.1741], ["Si", 0.5, 0.75, 0.1741], ["Si", 0.75, 0.5, 0.1741], ["Si", 0.125, 0.125, 0.1306], ["Si", 0.375, 0.375, 0.1306], ["Si", 0.125, 0.625, 0.1306], ["Si", 0.375, 0.875, 0.1306], ["Si", 0.625, 0.125, 0.1306], ["Si", 0.875, 0.375, 0.1306], ["Si", 0.625, 0.625, 0.1306], ["Si", 0.875, 0.875, 0.1306], ["Si", 0.0039, 0.995, 0.0879], ["Si", 0.2488, 0.2489, 0.086], ["Si", 0.9986, 0.5005, 0.0855], ["Si", 0.2542, 0.7475, 0.0864], ["Si", 0.5019, 0.9935, 0.0866], ["Si", 0.7491, 0.252, 0.0872], ["Si", 0.4993, 0.5018, 0.0861], ["Si", 0.7499, 0.7531, 0.0845], ["Si", 0.1251, 0.3747, 0.0414], ["Si", 0.3706, 0.1138, 0.0445], ["Si", 0.1323, 0.8769, 0.043], ["Si", 0.3816, 0.6304, 0.0403], ["Si", 0.6294, 0.3824, 0.0427], ["Si", 0.8708, 0.113, 0.0474], ["Si", 0.6206, 0.8721, 0.0381], ["Si", 0.8746, 0.6264, 0.0403], ["Si", 0.9843, 0.2415, 0.0057], ["Si", 0.2803, 0.9668, 0.9954], ["Si", 0.0272, 0.7338, 0.001], ["Si", 0.2378, 0.5243, 0.999], ["Si", 0.5162, 0.2294, 0.0091], ["Si", 0.7249, 0.027, 0.9993], ["Si", 0.5023, 0.7459, 0.9894], ["Si", 0.7199, 0.5342, 0.9967], ["O", 0.9248, 0.1722, 0.8149], ["O", 0.8864, 0.3521, 0.5545], ["O", 0.3695, 0.5984, 0.7771], ["O", 0.1674, 0.1736, 0.6846], ["Y", 0.0613, 0.82, 0.8281], ["O", 0.6417, 0.7672, 0.6329], ["Y", 0.0078, 0.0379, 0.5396], ["O", 0.8742, 0.3085, 0.9803], ["O", 0.2364, 0.7695, 0.876], ["O", 0.0008, 0.7892, 0.9531], ["Al", 0.0451, 0.1245, 0.7766], ["O", 0.2474, 0.7936, 0.7938], ["O", 0.7175, 0.387, 0.812], ["O", 0.2832, 0.2569, 0.487], ["Al", 0.3163, 0.6785, 0.8294], ["Y", 0.489, 0.2052, 0.6056], ["Y", 0.1476, 0.5389, 0.7667], ["O", 0.9895, 0.4244, 0.8096], ["Y", 0.3773, 0.9008, 0.903], ["O", 0.0918, 0.8818, 0.5683], ["O", 0.227, 0.9941, 0.9458], ["O", 0.064, 0.1648, 0.9694], ["Al", 0.771, 0.187, 0.6432], ["O", 0.4825, 0.8967, 0.7528], ["O", 0.9767, 0.6663, 0.8627], ["Al", 0.8327, 0.4194, 0.5074], ["O", 0.3778, 0.8313, 0.6032], ["Al", 0.6989, 0.4005, 0.8697], ["O", 0.8487, 0.9006, 0.8028], ["O", 0.7267, 0.5316, 0.5307], ["O", 0.9498, 0.5022, 0.4828], ["O", 0.8761, 0.7272, 0.6813], ["Al", 0.8682, 0.0262, 0.8378], ["O", 0.7157, 0.037, 0.6484], ["O", 0.0022, 0.9568, 0.6662], ["O", 0.5533, 0.3992, 0.7361], ["O", 0.7805, 0.766, 0.4803], ["Y", 0.0223, 0.5842, 0.6714], ["O", 0.4621, 0.6731, 0.6778], ["O", 0.5276, 0.0587, 0.9113], ["O", 0.8218, 0.9985, 0.5601], ["Al", 0.8894, 0.4069, 0.9375], ["Y", 0.2537, 0.3236, 0.8353], ["O", 0.7201, 0.879, 0.7266], ["O", 0.6248, 0.1369, 0.9903], ["Y", 0.8636, 0.5834, 0.8154], ["O", 0.3574, 0.3192, 0.5697], ["O", 0.1373, 0.1803, 0.5586], ["O", 0.0785, 0.9681, 0.7769], ["O", 0.849, 0.3548, 0.8846], ["Al", 0.4814, 0.2182, 0.9177], ["O", 0.2262, 0.5379, 0.8408], ["Al", 0.2891, 0.1979, 0.5393], ["O", 0.4692, 0.3531, 0.657], ["O", 0.6831, 0.657, 0.7746], ["O", 0.6629, 0.5604, 0.8666], ["O", 0.5161, 0.9658, 0.4806], ["Y", 0.8084, 0.8741, 0.6183], ["Y", 0.1947, 0.2973, 0.9374], ["O", 0.0992, 0.2682, 0.8752], ["O", 0.6571, 0.1156, 0.7733], ["O", 0.1298, 0.6966, 0.6261], ["O", 0.9539, 0.5217, 0.6107], ["Y", 0.6442, 0.8538, 0.7944], ["Y", 0.0117, 0.984, 0.9393], ["Al", 0.7286, 0.695, 0.5303], ["Al", 0.1547, 0.337, 0.6968], ["Al", 0.0101, 0.1141, 0.6779], ["O", 0.7795, 0.3036, 0.4746], ["O", 0.4358, 0.0827, 0.6557], ["O", 0.6102, 0.8056, 0.5392], ["Al", 0.3134, 0.0907, 0.6908], ["O", 0.4526, 0.4871, 0.4801], ["O", 0.5886, 0.2958, 0.8854], ["O", 0.2948, 0.779, 0.4881], ["O", 0.9248, 0.9903, 0.4765], ["O", 0.1358, 0.6341, 0.9866], ["Al", 0.417, 0.3092, 0.7466], ["O", 0.2024, 0.6279, 0.7061], ["O", 0.6799, 0.2818, 0.6104], ["O", 0.0362, 0.4233, 0.7201], ["O", 0.1688, 0.4106, 0.6471], ["O", 0.7663, 0.5038, 0.9482], ["O", 0.4374, 0.3181, 0.8032], ["Al", 0.4876, 0.7252, 0.622], ["Y", 0.1904, 0.8761, 0.6299], ["Y", 0.0674, 0.3599, 0.5858], ["O", 0.2831, 0.3829, 0.7278], ["O", 0.7289, 0.0686, 0.8605], ["O", 0.705, 0.2423, 0.6941], ["Y", 0.0437, 0.6705, 0.5643], ["O", 0.7046, 0.4982, 0.6675], ["Y", 0.2991, 0.9967, 0.7807], ["O", 0.1143, 0.1193, 0.4541], ["O", 0.1877, 0.1863, 0.7883], ["O", 0.6129, 0.6346, 0.9907], ["O", 0.4724, 0.6943, 0.8455], ["Y", 0.5494, 0.156, 0.8316], ["O", 0.3888, 0.078, 0.554], ["O", 0.4137, 0.0058, 0.8362], ["O", 0.6257, 0.6229, 0.445], ["O", 0.4006, 0.1483, 0.7355], ["O", 0.4385, 0.5849, 0.5967], ["O", 0.2664, 0.9384, 0.7018], ["O", 0.5003, 0.7411, 0.9337], ["Y", 0.3553, 0.4967, 0.5389], ["Y", 0.5455, 0.5215, 0.7984], ["Y", 0.1216, 0.6159, 0.9086], ["O", 0.388, 0.8694, 0.9804], ["Y", 0.7235, 0.9569, 0.5017], ["O", 0.6498, 0.1182, 0.4479], ["Al", 0.6729, 0.9823, 0.9039], ["O", 0.0409, 0.4462, 0.9312], ["O", 0.8457, 0.7254, 0.5682], ["O", 0.4371, 0.2718, 0.967], ["Y", 0.6817, 0.6845, 0.6963], ["Y", 0.9242, 0.8659, 0.7321], ["O", 0.1621, 0.5105, 0.5523], ["O", 0.3431, 0.2423, 0.8896], ["O", 0.6533, 0.8397, 0.8763], ["O", 0.9497, 0.1424, 0.7307], ["Al", 0.9669, 0.3092, 0.8481], ["Al", 0.5843, 0.6948, 0.887], ["Y", 0.3467, 0.753, 0.7289], ["Y", 0.7854, 0.2596, 0.7596], ["Y", 0.4152, 0.8827, 0.5339], ["Al", 0.6104, 0.3757, 0.683], ["O", 0.9923, 0.6879, 0.7722], ["O", 0.1272, 0.6331, 0.4541], ["O", 0.9862, 0.9754, 0.8721], ["O", 0.7748, 0.9897, 0.9498], ["Y", 0.3429, 0.5096, 0.6562], ["O", 0.9318, 0.2073, 0.6412], ["Y", 0.7678, 0.4672, 0.5978], ["Y", 0.593, 0.0346, 0.7079], ["O", 0.2746, 0.4827, 0.9506]]}, "definitions": "The barrier for holes is the channel's valence edge less the insulator's, and that for electrons is the insulator's conduction edge less the channel's. By our own rule, the glass's valence edge passes over one filled level for every 20 anions, which in oxides usually puts it 0.2 to 0.7 eV under the highest, and with nitrogen can put it further. Its conduction edge passes over up to as many empty levels that are spread over fewer than ten atoms.", "run_times": ["r²SCAN and HSE06 on the channel's crystal in our DFT code (8 atoms): 26 s on 16 vCPUs (Intel Xeon).", "melt, quench and vibrations of the glass with PET-MAD, 6 runs (105 atoms): 1,989 to 2,184 s each on 4 vCPUs (AMD EPYC).", "r²SCAN relaxation of the glass in our DFT code, 6 runs (105 atoms): 94 to 702 s each on 16 vCPUs (AMD EPYC, Intel Xeon).", "levels of the glass in our DFT code, once with HSE06 and twice with dielectric-dependent PBE0, 6 runs (105 atoms): 182 to 399 s each on 16 vCPUs (AMD EPYC, Intel Xeon).", "melt and quench of the insulator on the channel with PET-MAD, 10 runs (224 atoms): 549 to 5,176 s each on 16 vCPUs (AMD EPYC, Intel Xeon).", "r²SCAN relaxation of the stack in our DFT code, 10 runs (224 atoms): 84 to 418 s each on 16 vCPUs (AMD EPYC, Intel Xeon)."]}